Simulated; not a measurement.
{"guest": "Mg", "face": "NiSi(111)", "about": "Mg in place of Si, from the face inwards. That bears on whether it gathers at the face of a growing film of NiSi, or is buried in it. The face was cut from the crystal with a = 5.16, b = 3.36, c = 5.60 Å, with Ni and Si outermost.", "method": "Plane-wave PAW DFT in VASP 6.6.1, with its usual datasets at 450 eV. rev-vdW-DF2 made the structures, from the proposals of the learned potential PET-MAD. RPBE, BEEF-vdW and r²SCAN+rVV10 are single points on those, with all lengths scaled to each one's own lattice. The face is an ideal one, in a small cell with no other defect, and energies are electronic unless they say otherwise. The slab is Ni36Si40, 10.7 Å thick with its lowest 26 atoms held, in a cell of 0.77 nm² by 24.3 Å. Its k-mesh is 2×3 shifted for structures and 4×5 shifted for energies, which are extrapolated from a Gaussian smearing of 0.2 eV, and have a dipole correction. The slab's runs have no spin, and each state was tested for a magnet from one start in rev-vdW-DF2. As the clean slab relaxed, an atom moved by 0.33 Å from the ideal cut. Against rev-vdW-DF2's, lengths are +1.0% in RPBE, +0.5% in BEEF-vdW, -0.8% in r²SCAN+rVV10. The guest is counted from solid Mg, and the atom that it replaces from solid Si, which needn't be in equilibrium with this compound.", "search": "One Si atom was replaced in each of 4 of its planes. At each site, PET-MAD relaxed 32 starts up to 1.5 Å off the site, and DFT the lowest one or two that stayed within 2.4 Å of it and left the other atoms on theirs. Any structure in which whole planes of the film had slid was set aside, even if lower, since these values are for the unfaulted film. The guest may be lower between the atoms, on top of the face, or where a neighbour has filled the site, none of which is sought here, and nor is any barrier.", "known_errors": ["Our check against measurements, mostly quoted ones, had only lone atoms in pure metals, with no halogen and only two on a lattice site. It added the interstitials' zero-point energies. For the deepest H's energy against the enthalpy of solution in the bulk, in 14 cases (H), rev-vdW-DF2 was off by a mean 0.11 eV (24% of their mean size), and by 21% in the changes between them, which met our mark. The first figure is 42% in RPBE, 52% in BEEF-vdW and 23% in r²SCAN+rVV10. For the face's state against the deepest, beside the enthalpy of segregation, in 15 cases (C, S, Si and H), rev-vdW-DF2 was off by a mean 0.29 eV (23% of their mean size), and by 56% in the changes between them, which missed our mark. The first figure is 25% in RPBE, 25% in BEEF-vdW and 30% in r²SCAN+rVV10. Those on a lattice site were off by 0.70 eV (50%) and 0.75 eV (79%), against measurements that we had marked beforehand as weak.", "In random samples, the differences between a case's states and tops moved by a mean 0.01 eV (1% of their mean size) and at most 0.10 eV, in 174 cases, with two more k-points each way in rev-vdW-DF2. Lone atoms' formation energies then moved by a mean 0.01 eV (1% of their mean size) and at most 0.14 eV, in 171 cases. The Bader charges' grid wasn't tested.", "Our DFT code, a second code with its own datasets, differed on the energies between states and tops by a mean 0.02 eV (1% of their mean size) and at most 0.14 eV, in 122 cases, and in r²SCAN+rVV10 by a mean 0.02 eV (1% of their mean size) and at most 0.15 eV, in 122 cases. It didn't repeat the formation energies.", "On lattice sites, a larger slab moved those differences in rev-vdW-DF2 by a mean 0.11 eV (13% of their mean size) and at most 0.53 eV, in 18 cases, and the formation energies by a mean 0.09 eV (5% of their mean size) and at most 0.59 eV, in 20 cases.", "Between the atoms, a larger slab moved those differences in rev-vdW-DF2 by a mean 0.08 eV (4% of their mean size) and at most 0.37 eV, in 9 cases, and the formation energies by a mean 0.05 eV (4% of their mean size) and at most 0.20 eV, in 9 cases.", "With three times the starts, on the same potential, 1 of 119 states and 1 of 15 tops were new or over 0.05 eV lower."], "sites": [{"site_under_the_outermost_atoms_Å": 0.0, "the_guest_lies": "in the site", "formation_energy_eV": {"rev-vdW-DF2": -0.28, "RPBE": -0.18, "BEEF-vdW": -0.26, "r²SCAN+rVV10": -0.28, "range": "0.10 eV, 40% of their mean size", "signs": "agree"}, "energy_over_that_at_4.9_Å_eV": {"rev-vdW-DF2": -0.91, "RPBE": -0.78, "BEEF-vdW": -0.82, "r²SCAN+rVV10": -0.98, "range": "0.20 eV, 23% of their mean size", "signs": "agree"}, "in_rev-vdW-DF2": {"move_off_the_site_Å": 0.4, "height_over_the_clean_face's_outermost_atoms_Å": 0.33, "nearest_neighbours_Å": {"Ni": [2.57, 2.58, 2.59, 2.61], "Si": [2.76]}, "bader_charge_e": 1.39, "largest_move_of_a_film_atom_Å": 0.15, "it_and_its_neighbours_Å": "Mg 0.00 0.00 0.33; Ni 1.85 0.05 -1.46; Ni -0.54 1.43 -1.75; Ni 0.86 -2.29 -0.52; Ni -2.53 -0.02 -0.30; Si -1.49 -2.13 -0.57"}}, {"site_under_the_outermost_atoms_Å": 0.3, "the_guest_lies": "in the site", "formation_energy_eV": {"rev-vdW-DF2": -0.11, "RPBE": -0.08, "BEEF-vdW": -0.16, "r²SCAN+rVV10": -0.1, "range": "0.08 eV, 71% of their mean size", "signs": "agree"}, "energy_over_that_at_4.9_Å_eV": {"rev-vdW-DF2": -0.74, "RPBE": -0.68, "BEEF-vdW": -0.72, "r²SCAN+rVV10": -0.8, "range": "0.12 eV, 16% of their mean size", "signs": "agree"}, "in_rev-vdW-DF2": {"move_off_the_site_Å": 0.63, "height_over_the_clean_face's_outermost_atoms_Å": 0.02, "nearest_neighbours_Å": {"Ni": [2.48, 2.54, 2.7, 2.83], "Si": [2.8]}, "bader_charge_e": 1.41, "largest_move_of_a_film_atom_Å": 0.27, "it_and_its_neighbours_Å": "Mg 0.00 0.00 0.02; Ni 2.14 1.22 -0.23; Ni -1.14 -1.42 -1.74; Ni -0.08 2.65 -0.49; Si -2.75 -0.41 -0.32; Ni -0.13 0.97 -2.63"}}, {"site_under_the_outermost_atoms_Å": 2.5, "the_guest_lies": "in the site", "formation_energy_eV": {"rev-vdW-DF2": 0.67, "RPBE": 0.63, "BEEF-vdW": 0.6, "r²SCAN+rVV10": 0.74, "range": "0.14 eV, 21% of their mean size", "signs": "agree"}, "energy_over_that_at_4.9_Å_eV": {"rev-vdW-DF2": 0.04, "RPBE": 0.02, "BEEF-vdW": 0.04, "r²SCAN+rVV10": 0.04, "range": "0.02 eV, of values near zero", "signs": "too near zero to tell"}, "in_rev-vdW-DF2": {"move_off_the_site_Å": 0.26, "height_over_the_clean_face's_outermost_atoms_Å": -2.26, "nearest_neighbours_Å": {"Ni": [2.42, 2.48, 2.52, 2.54, 2.54, 2.62], "Si": [2.75, 2.83]}, "bader_charge_e": 1.49, "largest_move_of_a_film_atom_Å": 0.43, "it_and_its_neighbours_Å": "Mg 0.00 0.00 -2.26; Ni -0.19 0.09 0.15; Ni -2.43 -0.02 -2.74; Ni 1.85 0.04 -3.98; Ni -0.54 1.41 -4.31; Ni 1.83 1.62 -1.57; Ni 0.86 -2.38 -2.94; Si -1.43 -2.16 -3.18; Si 0.69 -2.12 -0.51"}}, {"site_under_the_outermost_atoms_Å": 4.9, "the_guest_lies": "in the site", "formation_energy_eV": {"rev-vdW-DF2": 0.63, "RPBE": 0.6, "BEEF-vdW": 0.56, "r²SCAN+rVV10": 0.7, "range": "0.14 eV, 22% of their mean size", "signs": "agree"}, "in_rev-vdW-DF2": {"move_off_the_site_Å": 0.19, "height_over_the_clean_face's_outermost_atoms_Å": -4.79, "nearest_neighbours_Å": {"Ni": [2.46, 2.46, 2.5, 2.5, 2.51, 2.6], "Si": [2.73, 2.75]}, "bader_charge_e": 1.49, "largest_move_of_a_film_atom_Å": 0.31, "it_and_its_neighbours_Å": "Mg 0.00 0.00 -4.79; Ni 0.00 0.14 -2.34; Ni -2.42 -0.02 -5.22; Ni 1.80 1.59 -4.10; Ni -0.54 1.39 -6.79; Ni 1.84 0.02 -6.50; Ni 0.86 -2.36 -5.48; Si 0.75 -2.04 -3.13; Si -1.45 -2.15 -5.71"}}], "run_times": ["rev-vdW-DF2 single points on a crystal at several volumes in VASP, 3 runs (2 to 8 atoms): 395 to 1,259 s each on 16 vCPUs (AMD EPYC).", "RPBE single points on a crystal at several volumes in VASP, 3 runs (2 to 8 atoms): 23 to 200 s each on 16 vCPUs (AMD EPYC).", "BEEF-vdW single points on a crystal at several volumes in VASP, 3 runs (2 to 8 atoms): 395 to 592 s each on 16 vCPUs (AMD EPYC).", "r²SCAN+rVV10 single points on a crystal at several volumes in VASP, 3 runs (2 to 8 atoms): 168 to 719 s each on 16 vCPUs (AMD EPYC).", "a search with the learned potential PET-MAD, 5 runs (76 atoms): 39 to 60 s each on 16 vCPUs (AMD EPYC, Intel Xeon).", "rev-vdW-DF2 relaxation of a slab in VASP, with the learned potential PET-MAD choosing the steps, 6 runs (76 atoms): 629 to 814 s each on 16 vCPUs (AMD EPYC, Intel Xeon).", "rev-vdW-DF2 single point on a slab in VASP, with Bader's charges by critic2, 5 runs (76 atoms): 779 to 1,460 s each on 16 vCPUs (AMD EPYC, Intel Xeon).", "RPBE, BEEF-vdW and r²SCAN+rVV10 single points on a slab in VASP, 5 runs (76 atoms): 2,580 to 3,841 s each on 16 vCPUs (AMD EPYC, Intel Xeon).", "rev-vdW-DF2 test for spin in VASP, 5 runs (76 atoms): 3,240 to 8,201 s each on 16 vCPUs (AMD EPYC, Intel Xeon)."]}